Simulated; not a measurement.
{"material": "amorphous Mo₆₇Nb₃₃", "family": "amorphous metals", "design": {"base": "Mo", "second": "Nb", "second_percent": 33, "third": null, "third_percent": 0, "fourth": null, "fourth_percent": 0}, "nominal_atomic_percent": {"Mo": 67.0, "Nb": 33.0}, "method": "One cell of this glass, which learned potentials quenched from the melt and DFT then relaxed. One cell's values scatter about the glass's. So fast a quench leaves more disorder than a real glass has, and the composition may really crystallise or unmix. VASP then calculated the cells in r²SCAN at one k-point, without spin. A cell counts as relaxed if no force is over 0.15 eV/Å. For the moduli, our DFT code relaxed the atoms of this cell further, to a tolerance of 0.01 eV/Å, in r²SCAN at one k-point, at VASP's volume and with spin treated as in VASP. No atom moved by more than 0.03 Å. Our DFT code then relaxed the atoms again under each of six strains, at ±1%. A cell gives no moduli if an atom then moves by over 0.15 Å. One k-point is coarse for a metal, so a finer mesh could move the moduli either way. The moduli are Voigt's averages, an upper bound. Neighbours are counted within the mean of their solid-angle shells, and their means are over the atoms. The mean bond length averages each kind of bond's median. The formation energy is from the elements' crystals and molecules, whose runs had their own cutoff and k-meshes, with no correction.", "check_against_measurements": {"summary": "Against measurements on amorphous metals, this method's mean error, and its root-mean-square error in a change, were: density 3% high and 9% (31 cases); Young's modulus 9% low and 17% (58 cases, and 2 with no value). Over amorphous materials of all sorts, they were 1% high and 2% for 50 bond lengths, and 1% high and 13% for 53 coordination numbers. No formation energy or thermal conductivity was compared. Magnetisations were compared almost only for alloys rich in Fe, Co and Ni. The spins start parallel, so a dilute alloy can keep a moment here and really be no ferromagnet, as Co₄₅Y₅₅ did, with 0.12 T. Moduli for which DFT relaxed the atoms under strain, as here, weren't compared with measurements. In those that were, a learned potential proposed how the atoms shift, which relaxes them less fully, and so gives stiffer values. So this record's method is probably further below measured moduli, on average, than that comparison shows.", "properties": {"density": {"bar": "missed, with an error in a change of 9%, against a bar of 5.5% and 80% for predicting no change", "least_change_taken_as_resolved": "10%"}, "Young's modulus": {"bar": "unchecked", "least_change_taken_as_resolved": "22%"}}}, "atoms_in_the_cell": {"Mo": 65, "Nb": 32}, "density_g_per_cm3": 9.306, "youngs_modulus_gpa": 96.726, "mean_coordination": 12.804, "mean_bond_length_angstrom": 2.925, "formation_energy_ev_per_atom": 0.278, "bulk_modulus_gpa": 210.6, "shear_modulus_gpa": 33.976, "failures": [], "structure_from_the_learned_potential": {"cubic_cell_side_angstrom": 11.774, "positions_angstrom": {"Mo": [[0.402, 6.929, 5.819], [1.928, 3.741, 3.105], [3.696, 5.421, 1.495], [3.577, 1.043, 10.733], [2.222, 10.367, 10.167], [5.132, 7.02, 10.96], [8.318, 4.185, 4.908], [2.242, 5.619, 10.969], [0.126, 11.056, 8.66], [11.259, 4.689, 3.778], [6.341, 5.15, 3.34], [1.164, 7.794, 8.877], [4.596, 0.805, 1.365], [6.884, 3.618, 1.143], [0.917, 5.117, 8.171], [11.214, 3.194, 11.08], [7.246, 1.947, 2.995], [3.825, 9.887, 2.757], [10.474, 6.756, 7.929], [9.665, 6.878, 5.213], [9.736, 2.017, 3.962], [9.142, 4.918, 11.583], [3.856, 5.449, 9.017], [8.13, 5.694, 7.288], [6.691, 10.651, 1.732], [7.355, 8.662, 0.129], [9.528, 3.465, 1.85], [0.094, 2.186, 1.745], [6.894, 7.074, 5.058], [4.342, 8.088, 5.247], [3.317, 3.668, 7.156], [6.71, 4.9, 9.6], [6.137, 0.699, 11.092], [8.884, 5.739, 2.665], [5.099, 1.094, 6.841], [0.346, 2.084, 4.737], [2.874, 6.684, 6.776], [1.489, 4.53, 5.568], [6.636, 9.426, 9.537], [1.796, 9.18, 4.662], [6.938, 6.178, 0.733], [3.761, 11.018, 5.58], [11.381, 11.729, 2.908], [2.957, 2.111, 5.227], [5.767, 7.21, 8.069], [9.791, 9.83, 1.364], [3.857, 8.422, 9.298], [11.301, 7.33, 2.73], [5.295, 0.477, 3.918], [10.0, 9.117, 9.893], [2.35, 2.9, 0.685], [10.541, 4.311, 6.238], [0.95, 1.215, 10.409], [2.112, 11.443, 0.738], [6.057, 9.786, 4.147], [9.746, 7.318, 0.58], [9.755, 1.757, 6.84], [1.122, 11.498, 5.805], [11.256, 11.384, 0.006], [8.303, 8.206, 7.574], [8.574, 11.196, 3.341], [10.386, 11.572, 5.546], [2.318, 3.315, 9.701], [7.096, 0.551, 8.632], [4.584, 11.199, 8.873]], "Nb": [[11.294, 6.243, 10.372], [7.686, 3.056, 7.554], [5.997, 9.848, 6.929], [10.786, 9.392, 4.143], [9.074, 1.024, 1.083], [8.244, 6.945, 9.916], [5.74, 2.977, 5.213], [5.197, 7.699, 2.272], [4.427, 2.969, 2.707], [4.75, 10.091, 11.716], [8.418, 9.523, 5.435], [9.864, 4.233, 8.928], [7.957, 2.646, 10.661], [11.096, 9.169, 6.96], [0.285, 8.785, 11.376], [5.149, 2.615, 8.951], [7.556, 0.609, 5.652], [8.175, 8.218, 2.859], [0.39, 5.3, 1.205], [1.063, 9.524, 2.118], [8.312, 11.033, 10.975], [2.153, 6.814, 3.427], [2.434, 9.521, 7.355], [5.643, 5.128, 6.695], [2.411, 0.566, 3.157], [2.812, 7.981, 0.496], [3.993, 5.185, 4.473], [0.515, 2.373, 7.628], [4.712, 3.838, 11.354], [8.944, 10.777, 7.923], [10.002, 1.133, 9.535], [2.614, 0.818, 8.012]]}}, "structure_relaxed_by_dft": {"cubic_cell_side_angstrom": 11.801, "positions_angstrom": {"Mo": [[0.34, 6.963, 5.808], [1.88, 3.799, 3.112], [3.656, 5.522, 1.519], [3.606, 1.067, 10.844], [2.227, 10.373, 10.241], [5.186, 7.088, 10.934], [8.366, 4.035, 4.997], [2.319, 5.705, 10.968], [0.16, 11.124, 8.709], [11.252, 4.658, 3.779], [6.307, 5.114, 3.24], [1.175, 7.87, 8.9], [4.649, 0.825, 1.439], [6.94, 3.55, 1.104], [0.909, 5.158, 8.214], [11.152, 3.097, 11.173], [7.261, 1.978, 3.017], [3.777, 9.897, 2.775], [10.504, 6.783, 7.914], [9.624, 6.883, 5.224], [9.807, 1.948, 3.953], [9.18, 4.875, 11.642], [3.952, 5.518, 8.997], [8.158, 5.655, 7.284], [6.683, 10.671, 1.727], [7.363, 8.676, 0.082], [9.62, 3.44, 1.924], [0.149, 2.125, 1.699], [6.856, 7.033, 4.985], [4.327, 8.096, 5.336], [3.328, 3.677, 7.207], [6.758, 4.877, 9.635], [6.161, 0.695, 11.121], [8.783, 5.673, 2.698], [5.197, 1.179, 6.876], [0.393, 2.154, 4.757], [2.831, 6.705, 6.825], [1.485, 4.588, 5.652], [6.662, 9.468, 9.531], [1.677, 9.48, 4.742], [6.961, 6.184, 0.714], [3.733, 11.095, 5.639], [11.425, 11.701, 2.949], [3.014, 2.154, 5.236], [5.823, 7.207, 8.07], [9.796, 9.879, 1.361], [3.888, 8.506, 9.26], [11.173, 7.204, 2.599], [5.375, 0.461, 4.059], [10.053, 9.218, 9.894], [2.402, 2.928, 0.693], [10.591, 4.285, 6.259], [0.982, 1.214, 10.46], [2.145, 11.436, 0.762], [5.954, 9.734, 4.099], [9.768, 7.312, 0.494], [9.923, 1.685, 6.822], [1.106, 11.707, 5.939], [11.324, 11.459, 0.038], [8.313, 8.241, 7.583], [8.561, 11.187, 3.324], [10.436, 11.44, 5.463], [2.314, 3.427, 9.757], [7.137, 0.506, 8.633], [4.576, 11.23, 8.921]], "Nb": [[11.376, 6.201, 10.363], [7.736, 3.013, 7.587], [5.99, 9.956, 6.932], [10.665, 9.222, 4.024], [9.059, 1.049, 1.081], [8.346, 6.945, 9.903], [5.755, 3.022, 5.158], [5.147, 7.604, 2.345], [4.407, 3.007, 2.687], [4.77, 10.121, 11.762], [8.33, 9.497, 5.398], [9.957, 4.135, 8.934], [7.957, 2.637, 10.588], [11.121, 9.223, 6.904], [0.262, 8.783, 11.407], [5.147, 2.633, 9.037], [7.678, 0.678, 5.633], [8.108, 8.173, 2.781], [0.453, 5.322, 1.15], [1.028, 9.498, 2.186], [8.36, 11.053, 11.019], [2.108, 6.993, 3.466], [2.389, 9.594, 7.352], [5.673, 5.113, 6.726], [2.45, 0.57, 3.226], [2.812, 8.034, 0.485], [3.99, 5.313, 4.455], [0.502, 2.373, 7.763], [4.734, 3.922, 11.405], [9.018, 10.793, 7.879], [10.029, 1.078, 9.547], [2.657, 0.864, 8.119]]}}, "run_times": ["tight r²SCAN relaxation in our DFT code, 4 runs (97 to 103 atoms): 76 to 121 s each on 16 vCPUs (AMD EPYC, Intel Xeon).", "r²SCAN relaxations in our DFT code at a strain of each sign, 19 runs (97 to 103 atoms): 68 to 254 s each on 16 vCPUs (AMD EPYC, Intel Xeon)."]}